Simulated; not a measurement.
{"formula": "Sc2(CN2)3", "space_group": "R-3c", "property": "point defect", "of": {"defect": "interstitial N"}, "method": {"name": "r²SCAN supercell at one k-point, searched from several starting structures in PBEsol, relaxed in VASP, given its energies by single points in our DFT code, corrected for its size, and set against HSE06's band edges", "program": "VASP 6.6.1 for the supercells' structures, with our DFT code for their energies, our DFT code for the band edges and the permittivity, and pydefect 0.10.1 for the correction", "known_error": "This sort of defect wasn't checked systematically, but donors' levels deeper than 0.1 eV were 0.4 eV from measured ones on average, and anion vacancies' 0.6 eV; formation energies were 0.5 eV off for Schottky and Frenkel pairs, nearly all in halides, and a like calculation of neutral oxygen vacancies was 0.8 eV off. All those tests but the oxygen vacancies' had VASP's energies for the supercells, and not our DFT code's. The cells weren't relaxed again in our DFT code, which would usually change the energies only slightly. A capture's relaxation and emission peak are more sensitive to that."}, "notes": ["Charges from +1 to −3 were calculated, in a supercell of 66 atoms whose images lie 10.2 Å apart. There, at one mean-value k-point, away from Γ, VASP relaxed 16 defect structures with PBEsol, and then, with r²SCAN, the best at each charge that the defect held. A relaxation stops, often at its first step in the second functional, once it is predicted to gain under 4 meV more in the first or 8 meV in the second, and that gain is counted. One that runs out of steps may have up to 50 meV left. The size correction (after Kumagai and Oba) uses a static permittivity of 7.6 to 18.4 by axis.", "The remaining notes are on the crystal's structure and ground state.", "The gap in r²SCAN is typically 20 to 30% too narrow, by our tests."], "values": {"host_band_gap_eV": 4.67, "stable_charges": [1, -1, -3], "transition_levels": [{"charges": "+1/-1", "above_valence_band_eV": 2.57, "below_conduction_band_eV": 2.1}, {"charges": "-1/-3", "above_valence_band_eV": 3.09, "below_conduction_band_eV": 1.58}], "formation_energy_with_fermi_level_at_valence_band_top_eV": {"+1": 0.84, "0": 4.09, "-1": 5.98, "-2": 9.56, "-3": 12.15}, "formation_energy_with_fermi_level_in_mid_gap_eV": 3.18, "growth_for_these_energies": {"chemical_potentials_from_elements_at_0_K_eV": {"N": -0.2}, "in_equilibrium_with": ["elemental C", "solid ScN from the Materials Project"]}, "capture_of_a_carrier": {"charge_before": -3, "captures": "hole", "zero_phonon_line_eV": 2.59, "relaxation_energy_eV": 0.56, "mean_phonon_energy_meV": 77, "huang_rhys_factor": null, "classical_barrier_to_nonradiative_capture_eV": null, "emission_peak_if_radiative_eV": 2.03, "emission_width_at_300_K_eV": 0.52}}, "structure": {"cell": {"a": 5.958, "c": 28.96}, "sites": [["Sc", "12c", 0, 0, 0.1649], ["C", "18e", 0.3026, 0, 0.25], ["N", "36f", 0.0011, 0.4021, 0.957]], "relaxed_in": "r²SCAN", "starting_structure": "a calculated one from the Materials Project"}, "ground_state": {"method": "r²SCAN", "program": "our DFT code", "energy_above_hull_meV_per_atom": 0, "magnetic_order": "none"}, "notes_on_the_results": {"notes": ["Aligned by the mean electrostatic potential, HSE06's valence-band top lies 0.46 eV below r²SCAN's, and its conduction-band bottom 0.50 eV above r²SCAN's, whose gap is 3.71 eV with the supercell's settings. Unless it is said below, a deep level stays put while those edges move, so its depth changes by that edge's shift.", "The formation energies and levels are from single points in our DFT code with r²SCAN, at the same k-point, on the structures that VASP relaxed: the perfect cell's and the defect's at charges of +1, 0, −1, −2 and −3. The elements' energies are our DFT code's too, as the chemical potentials are. The structures, the spins, the orbitals that decide which states count and the relaxation that follows a capture are VASP's. So are r²SCAN's own gap and band edges above, and the energy by which the perfect crystal traps a carrier, which therefore compares only roughly with the energies here.", "The level (+1/−1) takes more than one electron at once (negative U), and there the charge 0 lies 0.68 eV higher. The level (−1/−3) takes more than one electron at once (negative U), and there the charge −2 lies 0.49 eV higher.", "At a charge of −3, it has 2 C at 1.38 Å, and one C atom has moved 0.8 Å towards it. At a charge of −1, it has 1 C at 1.37 Å and 1 N at 1.65 Å, and one N atom has moved 0.8 Å away from it. At a charge of +1, it has 1 N at 1.11 Å, and one N atom has moved 1.7 Å towards it.", "By these energies the crystal can't form from N₂ at 1000 K and 1 bar (−1.03 eV for N), so the growth that needs the least of that gas is taken, whether or not it is the best. From its element at 0 K, whatever else that would form, it costs 0.20 eV less.", "At a charge of −3 the defect can capture a hole from the valence-band top, which frees 2.59 eV. The atoms then move, by 1.6 amu^½ Å in mass-weighted distance, and give 0.56 eV to phonons, so the emission peaks at 2.03 eV. Of that relaxation, 0.21 eV is the correction for the cell's size, mostly for the ions' polarisation beyond it. The motion and its forces are only those within the cell. By the forces that set off that motion, the phonons' mean energy is 77 meV. That makes the band 0.49 eV wide at half its height in the cold, and 0.52 eV at 300 K. The classical barrier to capture and the Huang–Rhys factor are too sensitive to the small forces that were left on the initial structure to be given. Any error in HSE06's gap passes into these energies. This capture is at the level (−2/−3), 2.59 eV above the valence-band top and 2.07 eV below the conduction-band bottom. That isn't among the levels above, since the state at a charge of −2 misses being stable by 0.49 eV where it comes nearest. In that state, with one unpaired electron and 86% of the atoms' spin on three N, it has 2 C at 1.38 to 1.41 Å, and one C atom has moved 0.8 Å towards it. Stiff modes rule the phonons' mean energy, so a Huang–Rhys factor made from it would be a lower bound. The hole is taken from its band's edge, though by this method it first traps itself in this crystal, by 0.42 eV, which would lower the zero-phonon line by as much. In our tests in GaN, this method's emission peaks were 0.15 to 0.9 eV too low.", "With the Fermi level less than 0.62 eV below the conduction-band bottom its energy is below zero, so it would form until it had pushed the Fermi level back.", "Each charge's spin was chosen at a k-point that splits degenerate levels, and in PBEsol unless another came close there, so a higher one may be the true one. Only its likeliest places were calculated, so a lower one may have been missed. Only the nearest neighbours are listed, so longer bonds may be left out. HSE06 often makes so wide a gap too narrow, by a few tenths of an eV or, in the widest, by over 2 eV, so levels may lie further from one edge or both than is given, and one just inside the true gap may be missed. The edges' error also passes into the formation energies of charged states, and of those with a shallow or localised carrier."]}, "run_times": {"this_property": ["Our DFT code, r²SCAN single point, 7 runs: from 6 s (22 atoms, 32 k-points) to 45 s (67 atoms, 1 k-point, spin-polarised, charged cell) on 4 vCPUs, summing to 2.7 min.", "Our DFT code, HSE06 single point with band energies (22 atoms, 25 k-points, bands at 6 k-points): 93 s on 16 vCPUs (AMD EPYC).", "Our DFT code, r²SCAN single point with band energies (22 atoms, 64 k-points, bands at 4 k-points): 9 s on 4 vCPUs (AMD EPYC).", "Our DFT code, r²SCAN DFPT Γ-point phonons, permittivity and Born charges with their ground state (22 atoms, 32 k-points, further k-points of its own for the field's response): 82 s on 4 vCPUs (Intel Xeon 6975P-C).", "pydefect, finite-size charge corrections, 21 runs: 2 to 4 s each on 4 vCPUs (AMD EPYC), summing to 58 s.", "Its runs, timed or not, include those on the perfect crystal, and any on an element, but not those behind its hull of competing phases."]}}